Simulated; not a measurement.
{"property": "core-level binding energies and their shifts (XPS)", "surface": "Si(100)-(2×1), with one OH and one H on each dimer, and every OH on the same side of the row", "species": "What this step leaves on the surface.", "step": "First ligand exchange, on Si(100)-(2×1), with one OH and one H on each dimer, and every OH on the same side of the row: Sn(NMe₂)₄ binds at O–H and loses NMe₂ as HNMe₂", "equation": "O–H* + Sn(NMe₂)₄ → O–Sn(NMe₂)₃* + HNMe₂", "notation": "A star marks what is bound to the surface. NMe₂ is dimethylamido.", "molecules": ["Sn(NMe₂)₄, tetrakis(dimethylamido)tin (TDMASn)", "HNMe₂, dimethylamine"], "structure_from": "r²SCAN+rVV10 in our DFT code relaxed it, after a search with a learned potential. In that functional the step's energy is -1.31 eV, where a negative one is downhill. That doesn't show that the step occurs, and the product may have lower forms.", "series": ["Core levels after a step on several surfaces: Sn(NMe₂)₄ binds at X–H and loses NMe₂ as HNMe₂, changing the surface", "Core levels after a step on Si(100)-(2×1), with one OH and one H on each dimer, and every OH on the same side of the row: M(NMe₂)₄ binds at O–H and loses NMe₂ as HNMe₂, changing the central atom M", "Core levels after a step on Si(100)-(2×1), with one OH and one H on each dimer, and every OH on the same side of the row: Sn(NMe₂)₄ loses one NMe₂ after another, the first as it arrives from the gas, changing the number of ligands already lost"], "slab": "The slab was cut from the bulk crystal, with 7 atomic layers and an H-capped back. The lowest 2 layers and their H are held. The best arrangements from annealing with the learned potential PET-MAD-S were at most 0.01 eV lower in DFT. Here its cell has 56 Si, 4 O, 41 H, Sn, 6 C and 3 N in all, on 1.18 nm², which makes 0.85 of the added species per nm². The clean face is metastable, as a rearranged form of a slab of 84 atoms lies about 0.8 eV lower in r²SCAN+rVV10.", "definition": "A binding energy is the energy that takes one electron out of that atom's core shell, with the other electrons relaxed and the nuclei held, as in the main line of an X-ray photoelectron spectrum (XPS). It counts from the clean face's vacuum level, with the substrate's own lines held where they are on the clean face, as spectra are aligned in practice. A measured spectrum counts from the sample's Fermi level, and so lies several eV lower, so it's the distances between the lines here, the substrate's included, that compare with one. A shift is this line less the other, so that a positive one is a higher binding energy. Its initial-state part is the change in the depth of the shell's Kohn–Sham level without a hole, and its final-state part is the rest, which is negative where the hole is better screened. Satellites, multiplets and vibrations are left out.", "method": "Plane-wave PAW DFT in VASP 6.6.1, in r²SCAN, HSE06 and PBEsol, all on that one structure, with a cutoff of 450 eV, real-space projectors, Gaussian smearing of 0.05 eV, a shifted 2×2 mesh, and the Coulomb kernel cut off across the vacuum. The PAW files are Si_GW, O, H, Sn_d, C and N_GW. Each energy is the difference of two self-consistent total energies, with and without the hole (ΔSCF). The hole is spherical and has no spin, and the rest of the core is frozen. The runs have no spin. The electron leaves the slab. Our own classical correction turns the thin slab, with a hole in every cell, into a thick solid with one hole. It treats the hole as a charge in a layered dielectric (after Komsa and Pasquarello, Phys. Rev. Lett. 110, 095505, 2013), whose permittivity is the slab's own answer to a field in r²SCAN. With a hole the bands' fillings are held, with few or no empty bands, so VASP's warnings of too few bands and of their order are expected. The energy is minimised until a step gains under 3 meV, or for at most 16 steps (twice, if those still gain over 30), in PBEsol from the ground state's orbitals, and then in each other functional from the last one's. That aims at the state which grows out of the ground state, though where the hole pulls an empty level down, electrons can drift into it. HSE06 took one point of that mesh, plus r²SCAN's change from there to the whole mesh. Charges are Bader's, from critic2, and count the hole's own. They're only a rough guide to a shift, since a hole makes its atom's basin swell, and the border between two atoms of one element moves easily. So a species' gain of Bader electrons overstates what the hole draws from the slab, most of all where its atom is bonded to the surface. A bond here is a distance within about 0.4 Å of the sum of two covalent radii.", "scale": "The calculation gives only differences, so each functional is made to match one measured line of each element, which no shift depends on: Sn 3d5/2 at 484.9 eV from the Fermi level in white tin (as given by the X-Ray Data Booklet), with HSE06 made to match r²SCAN on SnMe4 gas instead; N 1s at 405.52 eV in NH3 gas (as given by Jana and Herbert, 2023); C 1s at 290.84 eV in CH4 gas (as given by Wang and Chong, 2025); O 1s at 539.9 eV in H2O gas (as given by Ozaki et al., 2016); Si 2p3/2 at 107.1 eV in SiH4 gas (our estimate from the 107.3 eV that Ozaki et al., 2016 give for Si 2p, which we take for the doublet's centre). ", "known_errors": "Our lab check was on bare and ended faces of Si, Ge, diamond and SiC, small organic molecules on Si and Ge, and bare III–V faces. r²SCAN missed 31 measured shifts between two lines of one element in one sample by 0.12 eV on average, or 25% of their mean size (HSE06 by 0.12 eV and PBEsol by 0.14 eV), and by 0.6 at most, and had the right sign in 24 of the 25 of 0.2 eV or more. It missed 6 distances between lines of unlike elements by 0.17 eV on average, or 0.06% (HSE06 by 0.16 eV and PBEsol by 0.24 eV), and by 0.3 at most. In a change of those from one species or surface to another it missed by 0.23 eV, or 25% of the changes' mean size. That met our own marks. It had no case like this one, with such a species on this sort of substrate, so these values' errors may be larger. The scale of Sn is set in a metallic crystal, and carries over to other materials less well. On such scales r²SCAN's binding energies of gases were off from measurements by -0.1 to +0.1 eV for Sn, -1.2 to -0.3 eV for Ti, -1.1 to -0.3 eV for Cr, +0.3 to +0.4 eV for Fe and +0.2 to +0.9 eV for Co (at most 0.3%), and no other element was tested. A distance between such a line and another element's has that error too, and shifts between like compounds should be surer. On the molecules by which we chose the PAW files, r²SCAN's shifts differed on average from those of all-electron PySCF, whose whole core relaxes, by 0.03 eV for Sn (1%; 5 molecules; 0.17 eV in the final-state part alone), 0.04 eV for N (1%; 8 molecules; 0.02 eV in the final-state part alone), 0.05 eV for C (1%; 10 molecules; 0.03 eV in the final-state part alone), 0.03 eV for O (2%; 8 molecules; 0.05 eV in the final-state part alone) and 0.18 eV for Si (7%; 6 molecules; 0.11 eV in the final-state part alone). In tests on a few insulators and semiconductors, a line moved by 0.03 eV on average and 0.16 at most with the holes twice as far apart, at the same coverage (21 holes, in PBEsol); by 0.03 eV on average and 0.10 at most with a thicker slab (9 holes, in PBEsol); by 0.01 eV on average and 0.08 at most with a finer k-mesh (15 holes, in PBEsol); by 0.03 eV on average and 0.13 at most with a cutoff of 600 eV and exact projectors (9 holes, in r²SCAN). No shift of a surface species from a free molecule was checked against measurements, and such a one also has the error of the face's vacuum level. The lines are for this coverage, and include the field of the species in the other cells. In three PBEsol tests outside metals, a quarter of the coverage moved a line by 0.14 to 0.37 eV, or 14 to 27% of the species' change to the vacuum level. A line also depends on its structure: bonds 0.02 Å shorter moved one molecule's Hf 4f by 0.22 eV.", "substrate": {"about": "Its own lines are of a hole on one atom near the clean slab's middle, which is only 6 Å under its outermost atoms, moved by their initial-state shifts to the mean of that element's atoms there.", "binding_energy_eV": {"Si 2p3/2": {"r²SCAN": 103.57, "HSE06": 103.68, "PBEsol": 103.71}}, "standard_deviation_of_those_atoms'_levels_in_r²SCAN_eV": {"Si": 0.15}, "electronic_permittivity_in_the_slab's_middle_in_r²SCAN": 11.1, "change_of_the_vacuum_level_from_the_clean_face's_in_r²SCAN_eV": -0.67}, "lines": [{"line": "Sn 3d5/2", "atom": "Sn1", "which_is": "Sn in C6H18N3Sn, bonded to 3 N, and to O of the surface", "atoms_like_it_with_itself": 1, "bond_lengths_ang": {"N": [2.0, 2.01, 2.07], "surface O": [1.96]}, "height_over_the_clean_face's_outermost_heavy_atom_ang": 1.8, "doubt": "Its energy was slow to settle, probably as electrons drifted into a level that the hole pulls down. So every functional's value may include some or all of that transfer, and a measured line may be split, or lie higher. ", "binding_energy_eV": {"r²SCAN": 491.42, "HSE06": 491.56, "PBEsol": 491.21}, "shifts": [{"from": "free Sn(NMe2)4's Sn bonded to 4 N", "eV": {"r²SCAN": -0.06, "HSE06": -0.02, "PBEsol": -0.12}, "initial-state_part_in_r²SCAN_eV": 1.01, "final-state_part_in_r²SCAN_eV": -1.07}], "in_r²SCAN": {"bader_charge_without_and_with_the_hole_e": [2.18, 2.39], "species'_gain_of_bader_electrons_with_the_hole": 0.24, "correction_for_the_hole's_images_already_included_eV": 3.22}}, {"line": "N 1s", "atom": "N2", "which_is": "N in C6H18N3Sn, bonded to 2 C and Sn", "atoms_like_it_with_itself": 3, "bond_lengths_ang": {"C": [1.45, 1.45], "Sn": [2.0]}, "height_over_the_clean_face's_outermost_heavy_atom_ang": 2.5, "binding_energy_eV": {"r²SCAN": 403.24, "HSE06": 403.31, "PBEsol": 403.37}, "shifts": [{"from": "free Sn(NMe2)4's N bonded to 2 C and Sn", "eV": {"r²SCAN": -0.14, "HSE06": -0.13, "PBEsol": -0.18}, "initial-state_part_in_r²SCAN_eV": 0.92, "final-state_part_in_r²SCAN_eV": -1.06}], "in_r²SCAN": {"bader_charge_without_and_with_the_hole_e": [-1.3, -1.18], "species'_gain_of_bader_electrons_with_the_hole": 0.15, "range_of_the_like_atoms'_initial-state_shifts_from_this_one_eV": [-0.15, 0.29], "correction_for_the_hole's_images_already_included_eV": 3.29}}, {"line": "C 1s", "atom": "C3", "which_is": "C in C6H18N3Sn, bonded to 3 H and N", "atoms_like_it_with_itself": 6, "bond_lengths_ang": {"H": [1.09, 1.1, 1.1], "N": [1.45]}, "height_over_the_clean_face's_outermost_heavy_atom_ang": 3.0, "binding_energy_eV": {"r²SCAN": 290.64, "HSE06": 290.67, "PBEsol": 290.59}, "shifts": [{"from": "free Sn(NMe2)4's C bonded to 3 H and N", "eV": {"r²SCAN": -0.33, "HSE06": -0.31, "PBEsol": -0.36}, "initial-state_part_in_r²SCAN_eV": 0.65, "final-state_part_in_r²SCAN_eV": -0.98}], "in_r²SCAN": {"bader_charge_without_and_with_the_hole_e": [0.37, -0.75], "species'_gain_of_bader_electrons_with_the_hole": 0.11, "range_of_the_like_atoms'_initial-state_shifts_from_this_one_eV": [-0.28, 0.26], "correction_for_the_hole's_images_already_included_eV": 3.39}}, {"line": "O 1s", "atom": "O4", "which_is": "surface O bonded to Si, and to Sn of the species", "atoms_like_it_with_itself": 1, "bond_lengths_ang": {"Si": [1.64], "species Sn": [1.96]}, "height_over_the_clean_face's_outermost_heavy_atom_ang": 0.0, "binding_energy_eV": {"r²SCAN": 535.29, "HSE06": 535.27, "PBEsol": 535.33}, "in_r²SCAN": {"bader_charge_without_and_with_the_hole_e": [-1.48, -0.89], "correction_for_the_hole's_images_already_included_eV": 2.95}}], "agreement_of_the_functionals": {"shifts_whose_sign_they_agree_on": 2, "shifts_whose_sign_they_disagree_on": 0, "other_shifts_within_0.1_eV_of_zero_in_one_or_more": 1, "their_mean_span": "0.06 eV, or 36% of the shifts' mean size"}, "clean_face's_top_atoms'_binding_energies_in_r²SCAN_eV": ["O bonded to H and Si, 0.0 Å deep: 536.60"], "structure": {"about": "In Å, with z along the outward normal. The atoms with lines are numbered, and the rest of the species and the slab's nearest atoms follow.", "cell_ang": [[10.872, 0.0, 0.0], [0.0, 10.872, 0.0], [0.0, 0.0, 26.0]], "atoms": ["Sn1 0.00 0.00 0.00", "N2 1.03 -1.57 0.70", "C3 2.40 -1.42 1.13", "O4 0.23 0.62 -1.84", "C 0.40 1.58 2.51", "N 0.54 1.62 1.06", "C 0.35 2.94 0.50", "H -0.58 1.95 2.86", "H 1.17 2.20 2.97", "H 0.53 0.56 2.88", "H 0.46 2.91 -0.59", "H 1.12 3.62 0.89", "H -0.63 3.37 0.74", "C -2.48 -1.18 1.20", "N -1.97 -0.63 -0.06", "C -2.88 0.40 -0.59", "H -3.43 -1.70 1.01", "H -1.77 -1.91 1.60", "H -2.66 -0.41 1.96", "H -3.85 -0.06 -0.79", "H -2.49 0.79 -1.53", "H -3.03 1.23 0.11", "C 0.70 -2.92 0.28", "H -0.32 -2.97 -0.10", "H 0.77 -3.61 1.14", "H 1.37 -3.29 -0.50", "H 2.61 -0.38 1.40", "H 3.12 -1.71 0.35", "H 2.59 -2.04 2.01", "Si 0.59 0.07 -3.34", "H -2.32 -1.82 -1.17", "H 5.31 0.71 -1.96", "H 2.70 -2.01 -1.97", "H -0.06 -4.83 -1.98", "O -2.75 -2.50 -1.79", "H -2.76 -7.44 -1.96", "O 2.84 3.22 -1.82", "H 3.36 3.93 -1.44", "Si 1.52 1.84 -4.59", "Si -1.22 -0.90 -4.52", "Si 2.30 -1.66 -3.37", "Si 4.99 1.06 -3.37", "Si -0.42 -4.41 -3.37", "Si -3.14 -7.09 -3.37"]}, "run_times": ["the ground state of a slab in VASP, in PBEsol and then r²SCAN, with its answer to a field (111 atoms): 497 s on 16 vCPUs (AMD EPYC).", "the ground state of a slab in VASP, in PBEsol and then r²SCAN and then HSE06 (111 atoms): 566 s on 16 vCPUs (AMD EPYC).", "a core hole of a slab in VASP, in PBEsol and then r²SCAN, 4 runs (111 atoms): 242 to 674 s each on 16 vCPUs (AMD EPYC, Intel Xeon).", "a core hole of a slab in VASP, in PBEsol and then r²SCAN and then HSE06, 4 runs (111 atoms): 502 to 642 s each on 16 vCPUs (AMD EPYC, Intel Xeon)."]}